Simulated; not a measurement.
{"formula": "ThOSe", "space_group": "P4/nmm", "property": "the gap in a hybrid whose exact exchange follows the crystal's screening at every distance", "method": {"name": "a range-separated dielectric-dependent hybrid, starting from the crystal as relaxed in r²SCAN", "program": "dft", "run_in": "DD-RSH-CAM with spin–orbit coupling", "in_general": "DD-RSH-CAM (Chen et al., 2018, Phys. Rev. Materials 2, 073803) has full exact exchange at short range, and at long range a share 1/ε∞, by r²SCAN. Elements beyond Ni bring spin–orbit coupling, except beside some lanthanides. Zero-point motion is omitted. On 37 semiconductors without O or Cu, at measured cells, its mean error was 0.16 eV, and plain HSE06's 0.22. Many oxides' gaps are 0.5 to 1 eV too wide. The DFT code gives the permittivity, the screening and the levels. Our own scripts fit the range, and find the band edges, taking levels between the k-mesh's points from a like hybrid of shorter range.", "caveats": ["Where a band edge is made of f levels, DD-RSH-CAM's gap can be far too wide. In our tests of CeO₂ and ThO₂, whose f shells are empty, it is 5.0 and 7.3 eV, where HSE06 gives 3.6 and 6.1."]}, "notes": ["The DFT code calculated the crystal as relaxed in r²SCAN, with no atom moved, and made its orbitals self-consistent in the dielectric-dependent hybrid DD-RSH-CAM. Here its share of exact exchange falls from 100% at short range to 13.3% at long range, and the rest is PBE's. The share is half way down when two electrons are 0.35 Å apart.", "Where a band edge is made of f levels, DD-RSH-CAM's gap can be far too wide. In our tests of CeO₂ and ThO₂, whose f shells are empty, it is 5.0 and 7.3 eV, where HSE06 gives 3.6 and 6.1."], "structure": {"origin_choice": 2, "cell": {"a": 4.038, "c": 7.071}, "sites": [["Th", "2c", 0.25, 0.25, 0.1876], ["O", "2a", 0.75, 0.25, 0], ["Se", "2c", 0.25, 0.25, 0.6384]], "relaxed_in": "r²SCAN", "starting_structure": "a measured one from the Crystallography Open Database"}, "values": {"band_gap_by_DD-RSH-CAM_in_eV": 1.53, "excess_of_the_least_direct_gap_over_the_band_gap_by_DD-RSH-CAM_in_eV": 0, "electronic_permittivity_by_r²SCAN": 7.52, "inverse_range_of_the_screening_in_Å⁻¹": 1.38}, "notes_on_the_results": {"notes": ["The share at long range is the inverse of the electronic permittivity, which by perturbation theory in r²SCAN is 7.52, the mean of the principal values 7.05, 7.76 and 7.76.", "The inverse range, μ = 1.38 Å⁻¹, is fitted to the screening, as calculated at 470 wavevectors in the random-phase approximation on r²SCAN's bands.", "Band gap in DD-RSH-CAM, with spin–orbit coupling: 1.53 eV, direct, at Γ. Without the coupling the band gap is 1.77 eV."]}, "run_times": {"this_calculation": ["r²SCAN DFPT permittivity and Born charges with their ground state (6 atoms, 192 k-points, further k-points of its own for the field's response): 30 s on 4 vCPUs (AMD EPYC).", "RPA@r²SCAN dielectric matrix at one q-point with its ground state (6 atoms, 4 k-points, 1,035 empty bands, 150 eV screening cutoff): 7 s on 16 vCPUs (AMD EPYC).", "DD-RSH-CAM single point (6 atoms, 128 k-points): 18 s on 16 vCPUs (AMD EPYC).", "DD-RSH-CAM+SOC single point (6 atoms, 128 k-points): 5.2 min on 16 vCPUs (Intel Xeon).", "Together these used 91 vCPU-minutes."]}}